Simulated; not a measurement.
{"formula": "MgMo2O2(PO4)2", "space_group": "P-1", "property": "altermagnetism and spin splitting", "method": {"name": "r²SCAN+U (U = 2.7 eV on Mo)", "program": "dft", "known_error": "Its classing of a given order agreed with a second analysis for all 137 antiferromagnets in our tests, so it is as sure as the calculated order and structure."}, "notes": ["In the calculated order, spins are parallel out to 3.63 Å, and opposed in all of the Mo1–Mo1 pairs at 5.15 Å and in all of the Mo2–Mo2 pairs at 5.15 Å. An element's sites are numbered as they come in the structure. The real crystal's pattern can be another.", "The remaining notes are on the crystal's structure and ground state.", "The gap in r²SCAN+U may be too narrow, but a U on Mo or W can also open a gap in a crystal that is really a metal.", "r²SCAN+U can choose the wrong magnetic order, or give one to a crystal that really has none."], "caution": "The crystal's structure or ground state is in some doubt; see the notes after the results.", "values": {"is_altermagnet": false, "largest_spin_moment_within_a_sphere_μB": 1.7}, "structure": {"cell": {"a": 5.152, "b": 5.559, "c": 7.349, "alpha": 113.13, "beta": 110.57, "gamma": 88.77}, "sites": [["Mg", "1a", 0, 0, 0], ["Mo", "1b", 0, 0, 0.5], ["Mo", "1c", 0, 0.5, 0], ["P", "2i", 0.3665, 0.6088, 0.736], ["O", "2i", 0.052, 0.8734, 0.2431], ["O", "2i", 0.2372, 0.7087, 0.9104], ["O", "2i", 0.3089, 0.3078, 0.6261], ["O", "2i", 0.2585, 0.7485, 0.5882], ["O", "2i", 0.3128, 0.3165, 0.1563]], "relaxed_in": "r²SCAN+U (U = 2.7 eV on Mo)", "starting_structure": "a calculated one from the Materials Project"}, "ground_state": {"method": "r²SCAN+U", "program": "dft", "energy_above_hull_meV_per_atom": 36, "magnetic_order": "antiferromagnetic"}, "notes_on_the_results": {"notes": ["It isn't an altermagnet, since a translation takes one spin's atoms to the other's, which makes the two spins' bands the same at every k-point. None of the orders that were searched is one.", "The remaining notes are on the crystal's structure and ground state.", "The crystal's relaxation moved far from the starting structure."]}}